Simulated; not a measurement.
{"formula": "Cr3B7O13Br", "space_group": "F-43c", "property": "infrared spectrum", "method": {"name": "r²SCAN+U (U = 1 eV on Cr), from the harmonic vibrations at Γ and the Born charges, with those charges from Berry phases, and with the electronic permittivity in HSE06", "program": "dft", "known_error": "In our tests of r²SCAN on 200 measured infrared and Raman lines of 41 crystals, half of the frequencies were within 1.6% and nine in ten within 7%, soft ones worst, but no intensity was compared with a measurement; none of those tests was on a magnet."}, "notes": ["In our tests HSE06's electronic permittivity was 5% below the measured one in MnO, and 7 to 25% below PBEsol+U's in four oxides.", "By symmetry, the optical modes are 4A1 + 10E, seen in Raman spectra alone; 19T2, seen in both Raman and infrared spectra; and 6A2 + 18T1, seen in neither.", "Only a few kinds of bond are examined in naming a mode's motion, so it may also stretch others.", "The magnetic order has less symmetry than the atoms, and the modes are averaged over its domains, so any splitting that it causes is left out.", "The lines are at their harmonic, transverse frequencies. Stability away from Γ wasn't calculated. Intensities are areas, averaged over directions and for a mole of the formula as it's written. A relative one has the largest as 100, and is null where symmetry forbids the line. Only the main shares of the kinetic energy are given.", "The remaining notes are on the crystal's structure and ground state.", "In our tests on oxides, the gap in r²SCAN with a U missed measured ones by 0.5 eV on average, and was about as often too wide as too narrow.", "r²SCAN+U can choose the wrong magnetic order, or give one to a crystal that really has none."], "caution": "The crystal's structure or ground state is in some doubt; see the notes after the results.", "values": {"infrared_active_lines": 19, "strongest_line_cm-1": 965, "its_intensity_km_per_mol": 10367, "total_intensity_km_per_mol": 21605, "highest_polar_longitudinal_frequency_cm-1": 1250, "lines": [{"frequency_cm-1": 91, "symmetry": "T2", "relative_intensity": 2, "raman_active": true, "kinetic_energy": "Br 59%, Cr 38%"}, {"frequency_cm-1": 96, "symmetry": "T1", "relative_intensity": null, "raman_active": false, "kinetic_energy": "Br 99%"}, {"frequency_cm-1": 103, "symmetry": "E", "relative_intensity": null, "raman_active": true, "kinetic_energy": "Cr 97%"}, {"frequency_cm-1": 114, "symmetry": "T2", "relative_intensity": 0, "raman_active": true, "kinetic_energy": "Cr 59%, Br 25%"}, {"frequency_cm-1": 169, "symmetry": "A2", "relative_intensity": null, "raman_active": false, "kinetic_energy": "Cr 99%"}, {"frequency_cm-1": 195, "symmetry": "T2", "relative_intensity": 1, "raman_active": true, "kinetic_energy": "O 75%, B 20%"}, {"frequency_cm-1": 199, "symmetry": "T1", "relative_intensity": null, "raman_active": false, "kinetic_energy": "Cr 60%, O 24%, B 15%"}, {"frequency_cm-1": 220, "symmetry": "T1", "relative_intensity": null, "raman_active": false, "kinetic_energy": "Cr 45%, O 39%, B 16%"}, {"frequency_cm-1": 244, "symmetry": "E", "relative_intensity": null, "raman_active": true, "kinetic_energy": "O 82%, B 16%"}, {"frequency_cm-1": 249, "symmetry": "T2", "relative_intensity": 4, "raman_active": true, "kinetic_energy": "Cr 73%, O 19%"}, {"frequency_cm-1": 275, "symmetry": "T2", "relative_intensity": 14, "raman_active": true, "kinetic_energy": "Cr 45%, O 37%, B 18%"}, {"frequency_cm-1": 280, "symmetry": "T1", "relative_intensity": null, "raman_active": false, "kinetic_energy": "Cr 47%, O 44%"}, {"frequency_cm-1": 314, "symmetry": "T2", "relative_intensity": 0, "raman_active": true, "kinetic_energy": "O 56%, Cr 25%, B 19%"}, {"frequency_cm-1": 344, "symmetry": "T1", "relative_intensity": null, "raman_active": false, "kinetic_energy": "O 86%"}, {"frequency_cm-1": 354, "symmetry": "T1", "relative_intensity": null, "raman_active": false, "kinetic_energy": "O 74%, Cr 21%"}, {"frequency_cm-1": 372, "symmetry": "A1", "relative_intensity": null, "raman_active": true, "kinetic_energy": "O 93%"}, {"frequency_cm-1": 375, "symmetry": "T2", "relative_intensity": 0, "raman_active": true, "kinetic_energy": "O 73%, B 24%"}, {"frequency_cm-1": 385, "symmetry": "A2", "relative_intensity": null, "raman_active": false, "kinetic_energy": "O 84%"}, {"frequency_cm-1": 403, "symmetry": "T1", "relative_intensity": null, "raman_active": false, "kinetic_energy": "O 65%, B 30%"}, {"frequency_cm-1": 420, "symmetry": "E", "relative_intensity": null, "raman_active": true, "kinetic_energy": "O 91%"}, {"frequency_cm-1": 453, "symmetry": "T2", "relative_intensity": 7, "raman_active": true, "kinetic_energy": "O 79%"}, {"frequency_cm-1": 464, "symmetry": "E", "relative_intensity": null, "raman_active": true, "kinetic_energy": "O 82%, B 18%"}, {"frequency_cm-1": 476, "symmetry": "T1", "relative_intensity": null, "raman_active": false, "kinetic_energy": "O 69%, B 25%"}, {"frequency_cm-1": 502, "symmetry": "T2", "relative_intensity": 10, "raman_active": true, "kinetic_energy": "O 67%, B 30%"}, {"frequency_cm-1": 512, "symmetry": "T1", "relative_intensity": null, "raman_active": false, "kinetic_energy": "O 73%, B 27%"}, {"frequency_cm-1": 564, "symmetry": "T1", "relative_intensity": null, "raman_active": false, "kinetic_energy": "O 71%, B 25%"}, {"frequency_cm-1": 582, "symmetry": "T2", "relative_intensity": 0, "raman_active": true, "kinetic_energy": "O 84%"}, {"frequency_cm-1": 609, "symmetry": "T1", "relative_intensity": null, "raman_active": false, "kinetic_energy": "O 64%, B 31%"}, {"frequency_cm-1": 623, "symmetry": "T2", "relative_intensity": 2, "raman_active": true, "kinetic_energy": "O 72%, B 26%"}, {"frequency_cm-1": 627, "symmetry": "E", "relative_intensity": null, "raman_active": true, "kinetic_energy": "O 78%, B 22%"}, {"frequency_cm-1": 635, "symmetry": "A2", "relative_intensity": null, "raman_active": false, "kinetic_energy": "O 76%, B 24%"}, {"frequency_cm-1": 642, "symmetry": "A1", "relative_intensity": null, "raman_active": true, "kinetic_energy": "O 68%, B 32%"}, {"frequency_cm-1": 679, "symmetry": "T1", "relative_intensity": null, "raman_active": false, "kinetic_energy": "O 81%, B 19%"}, {"frequency_cm-1": 683, "symmetry": "T2", "relative_intensity": 0, "raman_active": true, "kinetic_energy": "O 73%, B 27%"}, {"frequency_cm-1": 719, "symmetry": "A2", "relative_intensity": null, "raman_active": false, "kinetic_energy": "O 73%, B 27%"}, {"frequency_cm-1": 769, "symmetry": "E", "relative_intensity": null, "raman_active": true, "kinetic_energy": "O 95%"}, {"frequency_cm-1": 810, "symmetry": "T2", "relative_intensity": 0, "raman_active": true, "kinetic_energy": "O 88%"}, {"frequency_cm-1": 819, "symmetry": "T1", "relative_intensity": null, "raman_active": false, "kinetic_energy": "O 86%"}, {"frequency_cm-1": 873, "symmetry": "E", "relative_intensity": null, "raman_active": true, "kinetic_energy": "O 91%"}, {"frequency_cm-1": 878, "symmetry": "T2", "relative_intensity": 16, "raman_active": true, "kinetic_energy": "O 76%, B 24%"}, {"frequency_cm-1": 895, "symmetry": "A1", "relative_intensity": null, "raman_active": true, "kinetic_energy": "O 76%, B 24%"}, {"frequency_cm-1": 940, "symmetry": "A2", "relative_intensity": null, "raman_active": false, "kinetic_energy": "B 76%, O 24%", "motion": "stretches B–O"}, {"frequency_cm-1": 956, "symmetry": "T1", "relative_intensity": null, "raman_active": false, "kinetic_energy": "O 93%", "motion": "stretches B–O"}, {"frequency_cm-1": 956, "symmetry": "T2", "relative_intensity": 5, "raman_active": true, "kinetic_energy": "B 64%, O 36%", "motion": "stretches B–O"}, {"frequency_cm-1": 962, "symmetry": "T1", "relative_intensity": null, "raman_active": false, "kinetic_energy": "B 55%, O 45%", "motion": "stretches B–O"}, {"frequency_cm-1": 965, "symmetry": "T2", "relative_intensity": 100, "raman_active": true, "kinetic_energy": "B 66%, O 34%", "motion": "stretches B–O"}, {"frequency_cm-1": 976, "symmetry": "E", "relative_intensity": null, "raman_active": true, "kinetic_energy": "B 61%, O 39%", "motion": "stretches B–O"}, {"frequency_cm-1": 1051, "symmetry": "T2", "relative_intensity": 11, "raman_active": true, "kinetic_energy": "B 64%, O 36%", "motion": "stretches B–O"}, {"frequency_cm-1": 1057, "symmetry": "A1", "relative_intensity": null, "raman_active": true, "kinetic_energy": "O 63%, B 37%", "motion": "stretches B–O"}, {"frequency_cm-1": 1059, "symmetry": "T1", "relative_intensity": null, "raman_active": false, "kinetic_energy": "B 62%, O 37%", "motion": "stretches B–O"}, {"frequency_cm-1": 1086, "symmetry": "T2", "relative_intensity": 0, "raman_active": true, "kinetic_energy": "B 78%, O 22%", "motion": "stretches B–O"}, {"frequency_cm-1": 1138, "symmetry": "T1", "relative_intensity": null, "raman_active": false, "kinetic_energy": "B 76%, O 24%", "motion": "stretches B–O"}, {"frequency_cm-1": 1150, "symmetry": "E", "relative_intensity": null, "raman_active": true, "kinetic_energy": "B 93%", "motion": "stretches B–O"}, {"frequency_cm-1": 1173, "symmetry": "T2", "relative_intensity": 36, "raman_active": true, "kinetic_energy": "B 80%, O 20%", "motion": "stretches B–O"}, {"frequency_cm-1": 1181, "symmetry": "A2", "relative_intensity": null, "raman_active": false, "kinetic_energy": "B 58%, O 42%", "motion": "stretches B–O"}, {"frequency_cm-1": 1225, "symmetry": "E", "relative_intensity": null, "raman_active": true, "kinetic_energy": "B 66%, O 34%", "motion": "stretches B–O"}, {"frequency_cm-1": 1240, "symmetry": "T1", "relative_intensity": null, "raman_active": false, "kinetic_energy": "B 74%, O 26%", "motion": "stretches B–O"}]}, "structure": {"cell": {"a": 12.141}, "sites": [["Cr", "24c", 0, 0.25, 0.25], ["B", "24d", 0.25, 0, 0], ["B", "32e", 0.0799, 0.0799, 0.0799], ["O", "8a", 0, 0, 0], ["O", "96h", 0.0191, 0.0963, 0.1797], ["Br", "8b", 0.25, 0.25, 0.25]], "relaxed_in": "r²SCAN+U (U = 1 eV on Cr)", "starting_structure": "a measured one from the Crystallography Open Database"}, "ground_state": {"method": "r²SCAN+U", "program": "dft", "energy_above_hull_meV_per_atom": 0, "magnetic_order": "antiferromagnetic"}, "notes_on_the_results": {"notes": ["The Born charges, as means over directions and each element's atoms, are 2.32 for Cr, 2.55 for B, −1.80 for O and −1.34 for Br. A line's dipole needn't follow from the mean Born charges, since their principal values run from −2.28 to −1.07 for O. A flat surface's strongest phonon polariton, at which the permittivity is −1, lies at 1224 cm⁻¹, and most of its motion is that of lines of higher frequency than the one at 965 cm⁻¹.", "The remaining notes are on the crystal's structure and ground state.", "The lowest calculated mixture of competing phases rests on the fitted energy of Cr, with which that metal's compounds are usually off by 0.1 eV for each of its atoms, and seldom by over 0.3. Alloys and other metal-rich compounds of Cr are left out in r²SCAN+U, and one of them might lower the mixture."]}, "run_times": {"this_property": ["r²SCAN+U finite-difference Γ-point phonons with their ground state (48 atoms, 4×4×4 k-mesh, spin-polarised): 81 min on 16 vCPUs (Intel Xeon).", "r²SCAN+U single point with Berry-phase polarisation, 49 runs (48 atoms, 4×4×4 k-mesh, spin-polarised): 26 s to 3.2 min each on 16 vCPUs, summing to 72 min.", "HSE06 single point (48 atoms, 2×2×2 k-mesh, spin-polarised): 3.0 min on 16 vCPUs (Intel Xeon).", "HSE06 DFPT permittivity and Born charges with their ground state (48 atoms, 2×2×2 k-mesh, further k-points of its own for the field's response, spin-polarised): 18 min on 32 vCPUs (Intel Xeon).", "Together these used 51 vCPU-hours."]}}